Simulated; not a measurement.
{"formula": "YHfRu2", "space_group": "P4/mmm", "property": "surface energy and work function", "of": {"face": "(1 0 0)", "termination": "half a plane of Ru, with YHf at 1.64 Å beneath it as cut"}, "method": {"name": "r²SCAN on a slab", "program": "dft", "known_error": "In our r²SCAN tests, work functions were 0.2 eV too low on average and up to 0.7 (37 faces of 16 crystals), and five elements' mean surface energies within 21% of measurement; compounds' are untested."}, "notes": ["The surface stress is rough: in our test on one face of a metal, it went from 0.8 to 1.9 N/m with the mesh and the thickness.", "The cut leaves half of one plane on each side, and a face that ends in a whole plane can have very different values.", "The slab is bare and stoichiometric. A learned potential (PET-OMat) chose its cut and starting positions, from which r²SCAN relaxed it. A reconstruction may have been missed, and no other thickness was tried.", "The values leave out spin–orbit coupling."], "caution": "Some of these results are doubtful; see the notes after them.", "values": {"surface_energy_J_per_m2": 2.23, "work_function_eV": 3.76, "tensile_surface_stress_averaged_over_directions_N_per_m": 0.8, "outer_atoms_move_out_from_slab_middle_A": {"Ru": -0.34}}, "structure": {"cell": {"a": 3.288, "c": 6.701}, "sites": [["Y", "1a", 0, 0, 0], ["Hf", "1b", 0, 0, 0.5], ["Ru", "2h", 0.5, 0.5, 0.2706]], "relaxed_in": "r²SCAN", "starting_structure": "a calculated one from the Alexandria database", "slab": {"atoms": 20, "thickness_A": 16.4, "surface_cell": {"a": 3.29, "b": 6.7, "gamma": 90.0}}}, "ground_state": {"method": "r²SCAN", "program": "dft", "energy_above_hull_meV_per_atom": 6, "magnetic_order": "none"}, "notes_on_the_results": {"notes": ["The final run, on a finer mesh than the relaxation's, leaves forces of up to 0.10 eV/Å, so the moves are rough.", "The cut breaks 18.2 Hf–Ru (2.79 Å), 18.2 Y–Ru (2.95 Å), 13.6 Ru–Ru (3.07 to 3.29 Å), 4.5 Hf–Hf (3.29 Å) and 4.5 Y–Y (3.29 Å) bonds per nm², for the two new faces together.", "Another cut of this face gives 2.52 J/m², as the mean of its two sides.", "Another cut of this face gives 2.55 J/m².", "The remaining notes are on the crystal's structure and ground state.", "Learned potentials relaxed some other structures of this formula and put them higher, and DFT didn't calculate them, so one may still be lower."]}, "run_times": {"this_property": ["The learned potential PET-OMat, first guess at the structure, which DFT may not use (4 atoms): 11 s on 4 vCPUs (AMD EPYC).", "The learned potential PET-OMat, screening and relaxations of candidate slabs, 3 runs (at most 112 atoms): from 16 s (1 face) to 2.2 min (14 faces) on 16 vCPUs (AMD EPYC), summing to 3.2 min.", "r²SCAN relaxation in a fixed cell, 5 runs (cell with vacuum): from 14 s (16 atoms, 64 k-points, 4 steps) to 91 s (40 atoms, 33 k-points, 7 steps) on 16 vCPUs, summing to 3.9 min.", "r²SCAN relaxation in a fixed cell (8 atoms, 121 k-points, cell with vacuum, 4 steps): 55 s on 4 vCPUs (Intel Xeon).", "r²SCAN single point, 4 runs (cell with vacuum): from 31 s (20 atoms, 153 k-points) to 93 s (40 atoms, 85 k-points) on 16 vCPUs (AMD EPYC), summing to 3.1 min.", "r²SCAN single point, 7 runs: from 42 s (4 atoms, 2,890 k-points) to 2.3 min (8 atoms, 1,700 k-points) on 4 vCPUs (Intel Xeon), summing to 10 min.", "Together these used 3.5 vCPU-hours.", "These runs were for 6 cuts of its faces together."]}}